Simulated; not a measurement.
{"formula": "C13H20O3", "space_group": "P-1", "property": "relaxed structure and formation energy", "method": {"name": "r²SCAN+rVV10", "program": "dft", "known_error": "On molecular and organic crystals with hydrogen in our tests, none with a Hubbard U, it put 14 formation energies 0.1 eV per atom below their measured enthalpies, and made volumes 5% too small, on average. Its competing phases and elements may have used any of our builds. Put on one zero, their energies agreed within 0.13 meV per atom in nine of ten, but about one magnetic run in fifty ended in another state."}, "notes": ["The hull is built from a list of measured and predicted phases of these elements, in the same method. Most of those were relaxed by a learned potential and then loosely by DFT, which in a few left the potential's cell as it was.", "The formation energy leaves out zero-point energy, which matters with so much hydrogen.", "The cohesive energy is relative to free atoms, and not to free molecules.", "An organic compound can lie far above the hull and still keep, since its bonds change only over high barriers.", "The groups are judged by their atoms' distances, and leave out bonds to metals.", "A label such as C1 counts that element's sites, in the structure's order.", "The formation energy is relative to graphite, H₂ molecules and O₂ molecules.", "Our list of phases has no other structure of this formula, so none was compared.", "In a crystal of molecules, the gap in r²SCAN+rVV10 was typically 35 to 45% narrower than by G₀W₀ in our tests."], "values": {"formation_energy_eV_per_atom": -0.282, "energy_above_hull_meV_per_atom": 110, "cohesive_energy_eV_per_atom": 4.6, "band_gap_eV": 3.79, "gap_is_direct": false, "least_direct_gap_eV": 3.84, "density_g_per_cm3": 1.34, "volume_Å3_per_atom": 7.7, "magnetic_order": "none", "covalent_groups_of_non_metals_per_formula_unit": {"C13H20O3": 1}, "dimensions_of_bonding": 0, "is_polar": false, "nearest_neighbours_Å": {"H–O": 0.98, "C–H": 1.09, "C–O": 1.22, "C–C": 1.5}, "neighbours": {"C1, C3, C8 and C11": "2 H at 1.09 to 1.10 Å (106 to 109° apart) and 2 C at 1.50 to 1.55 Å (C–C–C 110 to 113°)", "C2, C10 and C12": "3 H at 1.09 Å and 1 C at 1.52 to 1.54 Å", "C4 and C9": "1 H at 1.10 Å and 3 C at 1.51 to 1.56 Å", "C5": "4 C (2 at 1.52, 1 at 1.54 and 1 at 1.55 Å)", "C6 and C7": "1 O at 1.22 Å and 2 C at 1.50 to 1.52 Å", "C13": "1 O at 1.43 Å and 3 C (2 at 1.52 and 1 at 1.55 Å)", "H1, H2, H3, H4, H5, H6, H7, H8, H9, H10, H11, H13, H14, H15, H16, H17, H18, H19 and H20": "1 C at 1.09 to 1.10 Å", "H12": "1 O at 0.98 Å, facing 1 O at 1.84 Å (O–H···O 173°)", "O1 and O2": "1 C at 1.22 Å", "O3": "1 H at 0.98 Å and 1 C at 1.43 Å"}, "lowest_mixture_of_other_formulas": [{"formula": "CH4", "space_group": "I-43m", "share_of_atoms": 0.486, "formation_energy_eV_per_atom": -0.258, "structure_is_from": "the Materials Project"}, {"formula": "C", "share_of_atoms": 0.264}, {"formula": "H2O", "space_group": "R-3", "share_of_atoms": 0.25, "formation_energy_eV_per_atom": -1.067, "structure_is_from": "the Materials Project"}], "energy_above_that_mixture_meV_per_atom": 110}, "structure": {"cell": {"a": 5.889, "b": 9.604, "c": 10.702, "alpha": 108.33, "beta": 103.81, "gamma": 91.85}, "sites": [["C", "2i", 0.0104, 0.0633, 0.3686], ["C", "2i", 0.0424, 0.6743, 0.1201], ["C", "2i", 0.0653, 0.0964, 0.7236], ["C", "2i", 0.1044, 0.1531, 0.294], ["C", "2i", 0.136, 0.8277, 0.2218], ["C", "2i", 0.1885, 0.3125, 0.3784], ["C", "2i", 0.2273, 0.925, 0.1519], ["C", "2i", 0.2747, 0.4029, 0.3037], ["C", "2i", 0.3119, 0.0848, 0.2379], ["C", "2i", 0.3316, 0.8136, 0.3396], ["C", "2i", 0.4011, 0.1725, 0.16], ["C", "2i", 0.4335, 0.5791, 0.8318], ["C", "2i", 0.4796, 0.3336, 0.2478], ["H", "2i", 0.0342, 0.846, 0.795], ["H", "2i", 0.0349, 0.3921, 0.8311], ["H", "2i", 0.0919, 0.3199, 0.9674], ["H", "2i", 0.1298, 0.1626, 0.6697], ["H", "2i", 0.1369, 0.886, 0.5969], ["H", "2i", 0.1462, 0.0692, 0.4603], ["H", "2i", 0.1297, 0.4028, 0.2177], ["H", "2i", 0.183, 0.6185, 0.082], ["H", "2i", 0.2113, 0.1004, 0.811], ["H", "2i", 0.2578, 0.7515, 0.3934], ["H", "2i", 0.2608, 0.1666, 0.07], ["H", "2i", 0.2733, 0.5627, 0.5863], ["H", "2i", 0.2923, 0.6322, 0.8716], ["H", "2i", 0.3334, 0.5164, 0.3714], ["H", "2i", 0.3667, 0.4662, 0.7651], ["H", "2i", 0.4137, 0.9202, 0.4138], ["H", "2i", 0.454, 0.0873, 0.3263], ["H", "2i", 0.4269, 0.425, 0.0819], ["H", "2i", 0.4696, 0.7545, 0.3015], ["H", "2i", 0.4523, 0.8758, 0.877], ["O", "2i", 0.1961, 0.362, 0.4996], ["O", "2i", 0.2201, 0.8794, 0.0311], ["O", "2i", 0.3316, 0.6661, 0.6399]], "relaxed_in": "r²SCAN+rVV10", "before_relaxation": {"source": "a measured one from the Crystallography Open Database", "space_group": "P-1", "cell": {"a": 6.056, "b": 9.827, "c": 11.107, "alpha": 109.29, "beta": 102.77, "gamma": 92.77}, "sites": [["C", "2i", 0.0177, 0.068, 0.3665], ["C", "2i", 0.0377, 0.6825, 0.1212], ["C", "2i", 0.0567, 0.0906, 0.7221], ["C", "2i", 0.1094, 0.1545, 0.2937], ["C", "2i", 0.1341, 0.8344, 0.2212], ["C", "2i", 0.1926, 0.3129, 0.3763], ["C", "2i", 0.2273, 0.9287, 0.1538], ["C", "2i", 0.2813, 0.4013, 0.3057], ["C", "2i", 0.3082, 0.088, 0.2373], ["C", "2i", 0.3258, 0.82, 0.3306], ["C", "2i", 0.3961, 0.1737, 0.1618], ["C", "2i", 0.4368, 0.5814, 0.8275], ["C", "2i", 0.4764, 0.3329, 0.2484], ["H", "2i", 0.015, 0.8486, 0.7809], ["H", "2i", 0.0249, 0.3749, 0.8361], ["H", "2i", 0.0801, 0.3099, 0.949], ["H", "2i", 0.1099, 0.1436, 0.6719], ["H", "2i", 0.1114, 0.8903, 0.6042], ["H", "2i", 0.1351, 0.0734, 0.4437], ["H", "2i", 0.1584, 0.4058, 0.2349], ["H", "2i", 0.1576, 0.6369, 0.0861], ["H", "2i", 0.1841, 0.0955, 0.7945], ["H", "2i", 0.2657, 0.7612, 0.3729], ["H", "2i", 0.2754, 0.1686, 0.086], ["H", "2i", 0.2927, 0.5856, 0.5959], ["H", "2i", 0.3174, 0.6269, 0.8632], ["H", "2i", 0.3369, 0.4997, 0.3664], ["H", "2i", 0.3783, 0.4837, 0.7691], ["H", "2i", 0.3877, 0.9148, 0.3943], ["H", "2i", 0.434, 0.0922, 0.3116], ["H", "2i", 0.4401, 0.4204, 0.1021], ["H", "2i", 0.4442, 0.7752, 0.2932], ["H", "2i", 0.478, 0.8697, 0.8702], ["O", "2i", 0.1917, 0.3634, 0.4918], ["O", "2i", 0.2277, 0.8817, 0.0383], ["O", "2i", 0.3416, 0.6692, 0.6458]]}}, "measured": ["Measured at an unlisted temperature: a = 6.056 Å, b = 9.827 Å, c = 11.107 Å, α = 109.29°, β = 102.77° and γ = 92.77° (Acta Crystallographica E, 2004; COD 2204045). The relaxed volume is 8.1% smaller. In the measured cell, the relaxed fractional coordinates put every atom but H within 0.14 Å of its measured place, and every H within 0.29 Å. A measured place of H is often rough, above all where it was found with X-rays, which hardly see H and put it too near the atom that it is bonded to."], "notes_on_the_results": {"notes": ["DFT reaches this structure both by itself and after a learned potential has taken the relaxation's first steps. No distortion of lower symmetry was looked for, except any that an order of spins or orbitals brings, so the crystal may be unstable against one.", "Its volume ends 8% smaller than in the measured structure from which it began. The calculation leaves out thermal and zero-point expansion.", "The strongest bonds, judged by their lengths, form separate C₁₃H₂₀O₃ groups, and the shortest contact between those is H–O at 1.84 Å. Between atoms other than H it is O–O at 2.82 Å.", "No moments survive from a start with parallel spins.", "The band gap is indirect, from Γ to the zone-boundary point k = (0.5, 0, 0). The least direct gap lies at a point near k = (0.22, −0.1, 0.13). Here k is in the reciprocal axes of the conventional cell."]}, "run_times": {"relaxation_and_ground_state": ["The learned potential PET-MAD, first guess at the structure, which DFT may not use (72 atoms): 54 s on 4 vCPUs (AMD EPYC).", "r²SCAN+rVV10 single point, 2 runs (72 atoms, 16 k-points, spin-polarised): 14 to 16 s each on 16 vCPUs (AMD EPYC).", "r²SCAN+rVV10 relaxation, 4 runs (72 atoms): from 14 s (12 k-points, 7 steps) to 33 s (16 k-points, 13 steps) on 16 vCPUs (AMD EPYC), summing to 91 s.", "r²SCAN+rVV10 single point with band energies, 3 runs (72 atoms, 16 k-points): from 15 s (bands at 44 k-points) to 25 s (bands at 85 k-points) on 16 vCPUs (AMD EPYC), summing to 55 s.", "Together these used 51 vCPU-minutes."]}}